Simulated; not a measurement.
{"formula": "AgMgVO4", "space_group": "Pnma", "property": "band gap", "method": {"name": "HSE06, without phonons or spin–orbit coupling, but for the values that name the coupling", "program": "dft", "known_error": "In our tests on 25 oxides of early transition metals to which it gave 2 to 4 eV, HSE06 missed the measured gap, mostly an edge of absorption, by 0.4 eV on average, and was usually too wide."}, "notes": ["HSE06's band edges were sought on its k-mesh, at points where the ground state's bands lie at or near their edges, and where its own levels pointed to a narrower gap. So a place that symmetry doesn't fix is usually taken from those bands, and is only rough.", "Coordinates of k are in the reciprocal axes of the conventional cell."], "values": {"band_gap_eV": 3.82, "gap_type": "indirect", "valence_top_at": "near k = (0, 0.5, 0.4)", "conduction_bottom_at": "Γ", "least_direct_gap_eV": 3.92, "least_direct_gap_at": "Γ", "band_gap_with_spin_orbit_eV": 3.77}, "structure": {"cell": {"a": 9.408, "b": 6.704, "c": 5.315}, "sites": [["Ag", "4c", 0.1508, 0.25, 0.4969], ["Mg", "4a", 0, 0, 0], ["V", "4c", 0.3218, 0.25, 0.023], ["O", "4c", 0.1348, 0.25, 0.0583], ["O", "4c", 0.3842, 0.25, 0.7141], ["O", "8d", 0.1145, 0.5516, 0.6833]], "relaxed_in": "r²SCAN", "starting_structure": "a calculated one from the Materials Project"}, "ground_state": {"method": "r²SCAN", "program": "dft", "energy_above_hull_meV_per_atom": 11, "band_gap_eV": 2.64, "magnetic_order": "none"}, "notes_on_the_results": {"notes": ["The gap with spin–orbit coupling is HSE06's, less the 0.05 eV that the coupling takes from the gap in r²SCAN on this structure."]}, "run_times": {"this_property": ["HSE06 single point with band energies (28 atoms, 32 k-points, bands at 3 k-points): 2.6 min on 16 vCPUs (AMD EPYC).", "r²SCAN+SOC single point with band energies (28 atoms, 36 k-points, with a search for the band edges over many further k-points): 11 min on 16 vCPUs (AMD EPYC).", "Together these used 3.7 vCPU-hours.", "Of these, the runs added for a study of the band edges with spin–orbit coupling (methods run: r²SCAN+SOC) used 3.0 vCPU-hours.", "A calculation may also rest on runs that weren't added for it."]}}